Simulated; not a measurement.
{"property": "hyperfine couplings of a paramagnetic defect, as ESR and ENDOR would see them", "host": "silicon", "formula": "Si", "defect": "Al on a site of Si next to Zn on a site of Si", "symbol": "Al_Si–Zn_Si", "charge": 0, "spin_S": "1/2", "method": "Every coupling is calculated by DFT, and not measured, in the plane-wave PAW program VASP 6.6.1 (a patched build), with the tensors as in Szász, Hornos, Marsman and Gali (Phys. Rev. B 88, 075202). Each is under its method's name: the screened hybrid HSE06; DD-PBE0, an unscreened hybrid with a share of 1/ε∞ = 0.089 of exact exchange (with ε∞ from HSE06 in our DFT code); the meta-GGA r²SCAN; or the GGA PBEsol. With less exact exchange a trapped carrier tends to spread further. The cell has 216 sites, on r²SCAN's lattice from our DFT code, with the Γ point alone, a cutoff of 400 eV and the PAW files Al_GW, Si_GW and Zn_GW. The starting structure and the spin came from an earlier search over sites, shapes and spins, in r²SCAN and HSE06 in our DFT code. That state was first relaxed more tightly in HSE06 in that program. HSE06 relaxed it at that spin, aiming at forces under 0.05 eV/Å. Each method was then made self-consistent at that one structure and spin, from HSE06's orbitals. To show the one k-point's error, which is probably smaller in the hybrids, PBEsol was also run on a 2×2×2 Monkhorst–Pack mesh. It leaves out the frozen core's polarisation at Al, Si and Zn. The calculation is scalar-relativistic, with no spin–orbit coupling, and so has no g shift and no orbital term. It has no vibrations either. Nuclear spins, moments and abundances are from EasySpin's table, after Stone (IAEA INDC(NDS)-0658 and 0650). For Zn the quadrupole moment is from Stone's later table (INDC(NDS)-0833).", "lab_check": "For nuclei other than transition-metal guests' own, the method passed its check against 73 measured couplings of 45 centres: HSE06's median error in a coupling's size was 7%, with 65 within 30%. DD-PBE0's was 7%, r²SCAN's 10% and PBEsol's 19%. HSE06's median error in 16 measured quadrupole couplings' sizes was 8%, and 58 of 71 centres had the point group of their source's model. Signs weren't checked, and many of the measured values were read from abstracts or from others' tables. Another 8 measured centres have no finished calculation.", "known_error": "In tests in HSE06 on a few centres, the largest coupling of the atom with the most spin changed by up to 7% in a cell twice as large (5 centres, in SiC, AlN, Si₃N₄ and HfO₂), by up to 3% with a higher cutoff and finer grids (9 centres), and by under 1% when relaxed further (10). In the first two of those tests, weaker couplings changed by up to 11% and 6%. All of those were at the Γ point. For five more centres in smaller cells of InGaZnO₄, In₂O₃ and ZnO, three of them at a mean-value point, the higher cutoff and finer grids changed none by over 4%. In narrower gaps the spin reaches further, and the errors are larger: for Se⁺ in Si, in PBEsol, 512 sites on a mesh changed the nearest Si's coupling by about 20%, and a weaker one by over a factor of two. Each PAW file was tested on a few small radicals or free ions, against all-electron X2C in PySCF in the same functional, with the coupling's operator by our own code. Each isotope below has VASP's error in a for the worst test with s-like spin, and for the worst with pure p or d spin, whose a comes from polarisation alone, where there was such a test. Those errors are percentages of the all-electron HSE06 value, and a positive one lies on the side away from zero. With p or d spin, much of r²SCAN's and PBEsol's difference from HSE06 in a is this error in the core's treatment, so b and the atoms' spins compare the functionals more fairly. The field gradients weren't tested in that way. Quadrupole couplings of B, Zn, Ga, Ge and In may be somewhat off. Searching 61 defects again, with three times the random moves, found a lower state at 7 of their 183 stable charges (4%).", "definitions": "Couplings are for H = S·A·I, with the state's whole spin S, and include the sign of the isotope's magnetic moment. The isotropic part a is the contact term. The axial part b is half of the dipolar principal value of largest size, so an axial tensor has a + 2b along its axis and a − b across it. At g = 2, 28.0 MHz splits a line by 1 mT. Vzz is the electric field gradient's principal value of largest size, and η is |Vxx − Vyy|/|Vzz|. In the methods other than HSE06, b and Vzz are from the principal values whose axes lie nearest to HSE06's. An atom's spin is the net spin, in electrons, of all the space that is nearer to it than to any other atom, so a vacancy's is shared among its neighbours. The parts by angular momentum are those within its PAW sphere, which misses much of a diffuse orbital and can take in some of a neighbour's. Places are in Å from the defect's middle. They and the axes are in the Cartesian frame of the primitive cell below. A small v is a vacancy.", "notes": ["In HSE06 20% of the net spin lies on the half of the cell's atoms that are furthest from the defect and from its main spins, so its couplings probably depend on the cell's size.", "In PBEsol on the mesh a level is partly filled, or a filled one lies above an empty one, so there the state isn't a gapped ground state at this spin.", "In PBEsol the largest coupling of the atom with the most spin differs between the one k-point and the mesh by 21% of the larger, so the other methods' values may be rough too.", "The quadrupole coupling of Al may be somewhat too small, through its PAW file.", "The energy changes little in HSE06 as the spin is shared otherwise among its atoms, so a real centre may share it otherwise, or show an average."], "structure_in_HSE06": {"in_words": "One Zn lies 0.36 Å from a 4-fold site of Si, with 3 Si at 2.34 to 2.42 Å and 1 Al at 2.89 Å. One Al lies on a 4-fold site of Si, with 3 Si at 2.40 to 2.41 Å and 1 Zn at 2.89 Å. Those two atoms are 2.89 Å apart.", "atoms_as_element_x_y_z_spin": ["Zn -0.82 0.83 -0.86 0.09", "Al 0.82 -0.83 0.86 0.01", "Si 0.84 2.05 -1.96 0.04", "Si -2.05 -0.84 -1.96 0.04", "Si -0.76 -2.11 2.13 0.01", "Si 2.11 0.75 2.13 0.01", "Si 2.11 -2.11 -0.73 0.03", "Si -2.04 2.03 0.86 0.18"]}, "spin_on_all_atoms_by_element": {"HSE06": {"Al": 0.01, "Si": 0.9, "Zn": 0.09}, "DD-PBE0": {"Al": 0.01, "Si": 0.91, "Zn": 0.07}, "r²SCAN": {"Al": 0.01, "Si": 0.92, "Zn": 0.07}, "PBEsol": {"Al": 0.01, "Si": 0.92, "Zn": 0.06}, "PBEsol on the mesh": {"Al": 0.01, "Si": 0.92, "Zn": 0.07}}, "isotopes": {"⁶⁷Zn": {"I": "5/2", "γ/2π_MHz/T": 2.669, "Q_barn": 0.122, "natural_abundance_percent": 4.1, "tests_on_radicals": {"with s-like spin": {"all_electron_a_in_HSE06_MHz": 577, "VASP's_error_percent": {"HSE06": -2, "r²SCAN": -1, "PBEsol": 0}}, "VASP's_error_in_b_in_HSE06_percent": 3}}, "²⁷Al": {"I": "5/2", "γ/2π_MHz/T": 11.103, "Q_barn": 0.1466, "natural_abundance_percent": 100.0, "tests_on_radicals": {"with s-like spin": {"all_electron_a_in_HSE06_MHz": 640, "VASP's_error_percent": {"HSE06": -1, "r²SCAN": -5, "PBEsol": 0}}, "with pure p spin": {"all_electron_a_in_HSE06_MHz": -118, "VASP's_error_percent": {"HSE06": 4, "r²SCAN": 11, "PBEsol": -4}}, "VASP's_error_in_b_in_HSE06_percent": 0}}, "²⁹Si": {"I": "1/2", "γ/2π_MHz/T": -8.465, "natural_abundance_percent": 4.6832, "tests_on_radicals": {"with s-like spin": {"all_electron_a_in_HSE06_MHz": -416, "VASP's_error_percent": {"HSE06": 1, "r²SCAN": -5, "PBEsol": 2}}, "with pure p spin": {"all_electron_a_in_HSE06_MHz": -145, "VASP's_error_percent": {"HSE06": 3, "r²SCAN": -15, "PBEsol": 8}}, "VASP's_error_in_b_in_HSE06_percent": -1}}}, "about_the_shells": "No symmetry was imposed on the runs. The approximate point group has those of the crystal's operations that keep the nearby atoms within 0.07 Å (0.2 Å in a flexible network, if its bonds match), and the main spins and their couplings within 15%, in HSE06 or on a mesh if one was run. Spins and tensors are averaged over it, since the supercell and its k-point often have less symmetry than the defect. Where they split like nuclei by more than that, the group found is too low. A shell is the nuclei of one element that lie about as far from the defect's middle and whose principal values match within about 5% of the largest, by symmetry or by chance. Its values are their mean, and its place, neighbours and axis are those of one of them. Only the defect's own atoms, those with the most spin and the most strongly coupled are given, and none that lies nearly as close to the defect's image in the next cell. The values are for one frozen structure, whose spin can be gathered on fewer atoms than ESR finds. A real centre that hops or tunnels between like distortions shows their average, and one on another of the host's sites may differ.", "approximate_point_group": "Cs", "shells": [{"nucleus": "⁶⁷Zn", "count": 1, "role": "the defect's own", "place_Å": "-0.82 0.83 -0.86", "from_the_nearest_atom_with_the_most_spin_Å": 2.42, "neighbours": "3 Si at 2.34 to 2.42 Å and 1 Al at 2.89 Å", "spin_on_each_atom": {"HSE06": 0.092, "DD-PBE0": 0.075, "r²SCAN": 0.072, "PBEsol": 0.062, "PBEsol on the mesh": 0.069}, "spin_in_its_sphere_in_HSE06": {"s": -0.002, "p": 0.049, "d": 0.006}, "isotropic_a_MHz": {"HSE06": -17.4, "DD-PBE0": -10.5, "r²SCAN": -9.44, "PBEsol": -3.57, "PBEsol on the mesh": -4.5}, "axial_b_MHz": {"HSE06": 8.65, "DD-PBE0": 6.91, "r²SCAN": 6.72, "PBEsol": 5.46, "PBEsol on the mesh": 3.86}, "principal_values_in_HSE06_MHz": [-27.2, -24.8, -0.08], "axis_of_b_in_HSE06": "-0.43 0.43 0.79", "quadrupole_coupling_eQVzz/h_MHz": {"HSE06": 46.8, "DD-PBE0": 46.4, "r²SCAN": 46.9, "PBEsol": 45.0, "PBEsol on the mesh": 44.6}, "η_in_HSE06": 0.62}, {"nucleus": "²⁷Al", "count": 1, "role": "the defect's own", "place_Å": "0.82 -0.83 0.86", "from_the_nearest_atom_with_the_most_spin_Å": 4.04, "neighbours": "3 Si at 2.40 to 2.41 Å and 1 Zn at 2.89 Å", "spin_on_each_atom": {"HSE06": 0.009, "DD-PBE0": 0.012, "r²SCAN": 0.011, "PBEsol": 0.015, "PBEsol on the mesh": 0.015}, "spin_in_its_sphere_in_HSE06": {"s": -0.001, "p": 0.004, "d": 0.001}, "isotropic_a_MHz": {"HSE06": -6.71, "DD-PBE0": -4.95, "r²SCAN": -3.6, "PBEsol": -1.95, "PBEsol on the mesh": -2.36}, "axial_b_MHz": {"HSE06": 2.32, "DD-PBE0": 2.36, "r²SCAN": 2.35, "PBEsol": 2.3, "PBEsol on the mesh": 1.12}, "principal_values_in_HSE06_MHz": [-9.28, -8.78, -2.07], "axis_of_b_in_HSE06": "-0.44 0.44 0.78", "quadrupole_coupling_eQVzz/h_MHz": {"HSE06": 28.8, "DD-PBE0": 27.2, "r²SCAN": 26.5, "PBEsol": 25.2, "PBEsol on the mesh": 25.8}, "η_in_HSE06": 0.07}, {"nucleus": "²⁹Si", "count": 1, "role": "the one with the most spin in HSE06", "place_Å": "-2.04 2.03 0.86", "neighbours": "3 Si at 2.34 to 2.36 Å and 1 Zn at 2.42 Å", "spin_on_each_atom": {"HSE06": 0.179, "DD-PBE0": 0.138, "r²SCAN": 0.134, "PBEsol": 0.106, "PBEsol on the mesh": 0.09}, "spin_in_its_sphere_in_HSE06": {"s": 0.007, "p": 0.077, "d": 0.001}, "isotropic_a_MHz": {"HSE06": -49.6, "DD-PBE0": -37.4, "r²SCAN": -45.4, "PBEsol": -32.6, "PBEsol on the mesh": -25.1}, "axial_b_MHz": {"HSE06": -25.1, "DD-PBE0": -19.2, "r²SCAN": -18.6, "PBEsol": -14.5, "PBEsol on the mesh": -11.7}, "principal_values_in_HSE06_MHz": [-99.7, -24.7, -24.3], "axis_of_b_in_HSE06": "-0.56 0.56 0.62"}, {"nucleus": "²⁹Si", "count": 2, "caution": "Some of these results are doubtful; see the notes after them.", "place_Å": "0.84 2.05 -1.96", "from_the_nearest_atom_with_the_most_spin_Å": 4.02, "neighbours": "3 Si at 2.32 to 2.37 Å and 1 Zn at 2.34 Å", "spin_on_each_atom": {"HSE06": 0.042, "DD-PBE0": 0.035, "r²SCAN": 0.033, "PBEsol": 0.029, "PBEsol on the mesh": 0.044}, "spin_in_its_sphere_in_HSE06": {"s": 0.001, "p": 0.018, "d": 0.002}, "isotropic_a_MHz": {"HSE06": -5.05, "DD-PBE0": -3.85, "r²SCAN": -6.33, "PBEsol": -4.61, "PBEsol on the mesh": -9.61}, "axial_b_MHz": {"HSE06": -6.05, "DD-PBE0": -4.93, "r²SCAN": -4.75, "PBEsol": -3.97, "PBEsol on the mesh": -5.32}, "principal_values_in_HSE06_MHz": [-17.1, 1.47, 0.53], "axis_of_b_in_HSE06": "-0.58 -0.25 0.78", "notes_on_the_results": {"caution": ["Between the one k-point and the mesh, PBEsol differs by over a third in this shell's largest hyperfine coupling, so every method is rough there."]}}, {"nucleus": "²⁹Si", "count": 1, "place_Å": "-4.72 4.72 0.75", "from_the_nearest_atom_with_the_most_spin_Å": 3.8, "neighbours": "4 Si at 2.36 to 2.37 Å", "spin_on_each_atom": {"HSE06": 0.026, "DD-PBE0": 0.022, "r²SCAN": 0.022, "PBEsol": 0.019, "PBEsol on the mesh": 0.015}, "spin_in_its_sphere_in_HSE06": {"s": 0.001, "p": 0.012, "d": 0.001}, "isotropic_a_MHz": {"HSE06": -7.21, "DD-PBE0": -5.72, "r²SCAN": -8.81, "PBEsol": -5.53, "PBEsol on the mesh": -4.54}, "axial_b_MHz": {"HSE06": -4.03, "DD-PBE0": -3.42, "r²SCAN": -3.39, "PBEsol": -2.85, "PBEsol on the mesh": -2.13}, "principal_values_in_HSE06_MHz": [-15.3, -3.29, -3.08], "axis_of_b_in_HSE06": "0.59 -0.59 -0.56"}, {"nucleus": "²⁹Si", "count": 2, "place_Å": "-4.74 2.00 3.49", "from_the_nearest_atom_with_the_most_spin_Å": 3.78, "neighbours": "4 Si at 2.35 to 2.36 Å", "spin_on_each_atom": {"HSE06": 0.026, "DD-PBE0": 0.023, "r²SCAN": 0.023, "PBEsol": 0.02, "PBEsol on the mesh": 0.017}, "spin_in_its_sphere_in_HSE06": {"s": 0.001, "p": 0.012, "d": 0.001}, "isotropic_a_MHz": {"HSE06": -6.14, "DD-PBE0": -4.97, "r²SCAN": -8.31, "PBEsol": -5.08, "PBEsol on the mesh": -4.32}, "axial_b_MHz": {"HSE06": -4.12, "DD-PBE0": -3.57, "r²SCAN": -3.54, "PBEsol": -3.03, "PBEsol on the mesh": -2.38}, "principal_values_in_HSE06_MHz": [-14.4, -2.16, -1.87], "axis_of_b_in_HSE06": "-0.59 0.48 0.64"}, {"nucleus": "²⁹Si", "count": 1, "place_Å": "2.11 -2.11 -0.73", "from_the_nearest_atom_with_the_most_spin_Å": 6.07, "neighbours": "3 Si at 2.34 to 2.37 Å and 1 Al at 2.41 Å", "spin_on_each_atom": {"HSE06": 0.027, "DD-PBE0": 0.027, "r²SCAN": 0.027, "PBEsol": 0.026, "PBEsol on the mesh": 0.019}, "spin_in_its_sphere_in_HSE06": {"s": 0.001, "p": 0.013, "d": 0.001}, "isotropic_a_MHz": {"HSE06": -5.34, "DD-PBE0": -4.26, "r²SCAN": -7.64, "PBEsol": -4.62, "PBEsol on the mesh": -3.17}, "axial_b_MHz": {"HSE06": -4.25, "DD-PBE0": -4.15, "r²SCAN": -4.13, "PBEsol": -3.9, "PBEsol on the mesh": -2.58}, "principal_values_in_HSE06_MHz": [-13.8, -1.11, -1.06], "axis_of_b_in_HSE06": "-0.54 0.54 0.64"}, {"nucleus": "²⁹Si", "count": 2, "place_Å": "2.11 0.65 -3.35", "from_the_nearest_atom_with_the_most_spin_Å": 6.06, "neighbours": "4 Si at 2.35 to 2.36 Å", "spin_on_each_atom": {"HSE06": 0.023, "DD-PBE0": 0.021, "r²SCAN": 0.02, "PBEsol": 0.018, "PBEsol on the mesh": 0.017}, "spin_in_its_sphere_in_HSE06": {"s": 0.001, "p": 0.01, "d": 0.001}, "isotropic_a_MHz": {"HSE06": -2.84, "DD-PBE0": -2.24, "r²SCAN": -5.28, "PBEsol": -2.8, "PBEsol on the mesh": -2.18}, "axial_b_MHz": {"HSE06": -3.6, "DD-PBE0": -3.19, "r²SCAN": -3.16, "PBEsol": -2.77, "PBEsol on the mesh": -2.02}, "principal_values_in_HSE06_MHz": [-10.0, 0.91, 0.61], "axis_of_b_in_HSE06": "-0.60 0.42 0.68"}], "agreement_between_methods": {"about": "Each is against HSE06. The overlap is 1 − Σ|s − s′|/Σ(|s| + |s′|) over all atoms, and is 1 where their spins are the same. The counts and the mean are over the shells above that have a principal value of 5 MHz or more in HSE06, and the mean is of the changes' sizes, in the principal value whose axis lies nearest to that of HSE06's largest.", "DD-PBE0": {"overlap_of_the_atoms'_spins": 0.9, "shells_with_the_same_sign_of_a": "8 of 8", "same_strongest_shell": true, "mean_change_in_the_largest_principal_value_percent": 19}, "r²SCAN": {"overlap_of_the_atoms'_spins": 0.89, "shells_with_the_same_sign_of_a": "8 of 8", "same_strongest_shell": true, "mean_change_in_the_largest_principal_value_percent": 17}, "PBEsol": {"overlap_of_the_atoms'_spins": 0.83, "shells_with_the_same_sign_of_a": "8 of 8", "same_strongest_shell": true, "mean_change_in_the_largest_principal_value_percent": 32}}, "host_crystal": {"space_group": "Fd-3m", "primitive_cell_Å": ["0.0000 2.7221 -2.7221", "-2.7221 -2.7221 0.0000", "0.0000 2.7221 2.7221"], "supercell_matrix": [[-3, -6, -3], [-3, 0, 3], [-3, 0, -3]], "nearest_image_Å": 16.3}, "run_times": ["a rough start in PBEsol or PBEsol+U, an HSE06 relaxation, and the couplings in HSE06 and then in the three other methods, and in PBEsol on a mesh, in VASP (216 atoms): 8,488 s on 32 vCPUs (AMD EPYC)."]}